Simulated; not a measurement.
{"formula": "Ca5Rh2", "space_group": "C2/m", "property": "relaxed structure and formation energy", "method": {"name": "r²SCAN", "program": "dft", "known_error": "On alloys and other crystals with few anions or none in our tests, it missed measured formation enthalpies by 0.05 eV per atom and volumes by 1.5% on average. Its competing phases and elements may have used any of our builds. Put on one zero, their energies agreed within 0.13 meV per atom in nine of ten, but about one magnetic run in fifty ended in another state."}, "notes": ["A learned potential took the relaxation's first steps, and DFT finished it. No distortion of lower symmetry was looked for, except any that an order of spins or orbitals brings, so the crystal may be unstable against one.", "The hull is built from a list of measured and predicted phases of these elements, in the same method. Most of those were relaxed by a learned potential and then loosely by DFT, which in a few left the potential's cell as it was.", "In our tests the cohesive energies of 22 transition metals missed by 0.4 eV per atom on average, and a compound carries its elements' errors in proportion.", "The states at the Fermi level are averaged over about 0.1 eV.", "A label such as Ca1 counts that element's sites, in the structure's order.", "The formation energy is relative to fcc Ca and fcc Rh."], "values": {"formation_energy_eV_per_atom": -0.287, "energy_above_hull_meV_per_atom": 46, "cohesive_energy_eV_per_atom": 3.33, "band_gap_eV": 0.0, "states_at_fermi_level_per_eV_per_atom": 0.61, "unenhanced_sommerfeld_coefficient_mJ_per_K2_per_mol_of_atoms": 1.44, "density_g_per_cm3": 3.35, "volume_Å3_per_atom": 28.73, "magnetic_order": "none", "dimensions_of_bonding": 3, "is_polar": false, "nearest_neighbours_Å": {"Rh–Rh": 2.76, "Ca–Rh": 2.8}, "neighbours": {"Ca1": "4 Rh (2 at 2.97 and 2 at 3.18 Å) and 7 Ca at 3.33 to 3.79 Å", "Ca2": "2 Rh at 2.80 Å (79° apart) and 8 Ca at 3.33 to 3.89 Å", "Ca3": "2 Rh at 2.98 Å (55° apart) and 5 Ca at 3.47 to 3.78 Å", "Ca4": "4 Rh (2 at 3.02 and 2 at 3.04 Å) and 7 Ca at 3.46 to 3.85 Å", "Ca5": "4 Rh (2 at 3.02 and 2 at 3.18 Å) and 8 Ca at 3.43 to 3.89 Å", "Rh": "1 Rh at 2.76 Å and 8 Ca at 2.80 to 3.18 Å"}, "lowest_mixture_of_other_formulas": [{"formula": "Ca3Rh", "space_group": "Pnma", "share_of_atoms": 0.914, "formation_energy_eV_per_atom": -0.305, "structure_is_by_analogy": true}, {"formula": "CaRh2", "space_group": "P6_3/mmc", "share_of_atoms": 0.086, "formation_energy_eV_per_atom": -0.448, "structure_is_by_analogy": true}], "energy_above_that_mixture_meV_per_atom": 30}, "structure": {"cell": {"a": 10.158, "b": 6.323, "c": 12.883, "beta": 103.53}, "sites": [["Ca", "4i", 0.0373, 0, 0.1416], ["Ca", "4i", 0.0815, 0, 0.6385], ["Ca", "4i", 0.299, 0, 0.4017], ["Ca", "4i", 0.3148, 0, 0.9901], ["Ca", "4i", 0.425, 0, 0.739], ["Rh", "8j", 0.196, 0.2817, 0.8021]], "relaxed_in": "r²SCAN", "before_relaxation": {"source": "a calculated one from the Open Quantum Materials Database", "space_group": "C2/m", "cell": {"a": 10.119, "b": 6.305, "c": 12.881, "beta": 103.53}, "sites": [["Ca", "4i", 0.0408, 0, 0.1412], ["Ca", "4i", 0.0739, 0, 0.6356], ["Ca", "4i", 0.3012, 0, 0.4025], ["Ca", "4i", 0.3173, 0, 0.992], ["Ca", "4i", 0.4206, 0, 0.7362], ["Rh", "8j", 0.1923, 0.275, 0.8015]]}}, "notes_on_the_results": {"notes": ["The crystal lies 46 meV per atom above another structure of this formula, one from Alexandria in space group C2/c. That structure has a formation energy of −0.333 eV per atom and 27.8 Å³ per atom, and is listed with 14 atoms in its primitive cell. On its own mesh of k-points, that structure's gap is zero in r²SCAN.", "No moments survive from a start with parallel spins."]}, "run_times": {"relaxation_and_ground_state": ["The learned potential PET-MAD, first guess at the structure, which DFT may not use (14 atoms): 10 s on 4 vCPUs (AMD EPYC).", "r²SCAN single point (14 atoms, 24 k-points, spin-polarised): 61 s on 4 vCPUs (Intel Xeon).", "r²SCAN single point, 3 runs (14 atoms): from 11 s (100 k-points, light settings) to 27 s (100 k-points, spin-polarised, light settings) on 16 vCPUs (Intel Xeon), summing to 61 s.", "r²SCAN relaxation (14 atoms, 100 k-points, 4 steps): 18 s on 16 vCPUs (Intel Xeon).", "r²SCAN single point with band energies (14 atoms, 128 k-points, bands at 202 k-points): 26 s on 16 vCPUs (Intel Xeon).", "Together these used 33 vCPU-minutes."]}}